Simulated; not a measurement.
{"material": "amorphous Si₀.₈Hf₀.₂O₂ on SiGe", "family": "amorphous insulators on silicon, germanium and other cubic channels", "design": {"channel": "SiGe", "host": "Si", "guest": "Hf", "share": 0.2, "nitrogen": 0}, "what": "one cell of amorphous Si₀.₈Hf₀.₂O₂", "formula": "Hf7O70Si28", "method": "Quenched from the melt with the learned potential PET-MAD, which also gave the vibrations, and relaxed with its cell in r²SCAN (our DFT code). The gap with vibrations is from one snapshot, so its difference from the gap at rest is noisy. A gap is at Γ. It passes over one filled level for every 20 anions, and up to as many empty ones that are spread over fewer than ten atoms. The optical permittivity is from r²SCAN in VASP.", "check_against_measurements": {"summary": "This method failed its check, against internal photoemission from one group on 12 channels and photoemission from seven groups on silicon. Between channels, a change in the insulator's conduction edge over the channel's valence edge was 0.68 eV off (root mean square), where 0.5 was allowed and predicting no change gives 0.70. A change of insulator was 0.69 eV off for electrons, against 0.64, and 0.87 for holes, against 0.92. Without silica, both were about twice as far off as predicting no change. Against internal photoemission, the conduction edges of insulators other than silica lay 0.5 eV too low on silicon, on average, and 0.5 eV too high on germanium. Barriers for holes were 0.7 eV too high on average, and Al₂O₃'s and HfO₂'s on silicon 0.9 to 2.3 eV too high. Nine of the alloy channels weren't compared, SiGe among them. The channel's gap, which the barrier for electrons subtracts, is unchecked, as are the density, the permittivity and the bonds.", "properties": {}}, "caveats": ["By our own rule, a cell is partly crystallised if its cations' strongest Bragg peak is over half a perfect crystal's. Glassy ones have 0.15 to 0.4 of it, and some lie between.", "The hybrid's gaps of these glasses can miss those of real films by about 2 eV either way. Silica's is 9.9 eV against a measured 8.9 (Afanas'ev and Stesmans, 2000)."], "quench_ps": 13.8, "partly_crystallised": false, "density_g_cm3": 3.266, "optical_permittivity_zz": 2.364, "gap_ev": {"r2scan": 5.84, "hse06": 6.98, "dielectric_dependent_pbe0": 8.987, "dielectric_dependent_pbe0_with_vibrations": 9.747}, "cations": {"Hf": {"anions_around": 5.0, "median_bond_angstrom": 1.994}, "Si": {"anions_around": 4.0, "median_bond_angstrom": 1.621}}, "largest_force_left_ev_angstrom": 0.02, "structure_from_learned_potential": {"lattice_angstrom": [[11.746, 0.0, 0.0], [0.0, 11.746, 0.0], [0.0, 0.0, 11.746]], "sites_fractional": [["O", 0.1219, 0.3254, 0.7664], ["O", 0.057, 0.1758, 0.3799], ["O", 0.0345, 0.3042, 0.9896], ["O", 0.3382, 0.8191, 0.79], ["O", 0.9312, 0.2869, 0.52], ["O", 0.6146, 0.4694, 0.4669], ["Si", 0.4888, 0.418, 0.4934], ["Si", 0.9121, 0.4148, 0.4665], ["Si", 0.7331, 0.6586, 0.2742], ["Si", 0.4591, 0.0097, 0.993], ["Si", 0.0826, 0.7096, 0.9425], ["Hf", 0.0636, 0.6645, 0.4737], ["Si", 0.7188, 0.0808, 0.3354], ["O", 0.183, 0.0261, 0.4831], ["O", 0.1875, 0.2292, 0.5617], ["O", 0.9004, 0.9709, 0.8785], ["Si", 0.3535, 0.2294, 0.8771], ["O", 0.8376, 0.1537, 0.7343], ["O", 0.4473, 0.0005, 0.6932], ["Si", 0.4591, 0.8892, 0.7723], ["O", 0.8233, 0.7475, 0.216], ["O", 0.3253, 0.2299, 0.7358], ["Si", 0.9431, 0.1651, 0.4562], ["Hf", 0.2947, 0.674, 0.0686], ["O", 0.0185, 0.4996, 0.4478], ["O", 0.6749, 0.6299, 0.6181], ["O", 0.3461, 0.6067, 0.7161], ["O", 0.7645, 0.6325, 0.4077], ["O", 0.7555, 0.5392, 0.2056], ["O", 0.0365, 0.9769, 0.061], ["Si", 0.8998, 0.2816, 0.0142], ["Si", 0.9131, 0.0099, 0.0092], ["O", 0.8352, 0.1324, 0.3803], ["Si", 0.6494, 0.7662, 0.6411], ["O", 0.8209, 0.9324, 0.0799], ["O", 0.2282, 0.9392, 0.2464], ["O", 0.2141, 0.6343, 0.5335], ["O", 0.4435, 0.353, 0.3787], ["Si", 0.7178, 0.2187, 0.737], ["O", 0.4565, 0.1884, 0.2306], ["O", 0.0604, 0.8389, 0.4657], ["O", 0.7358, 0.3559, 0.7198], ["O", 0.4352, 0.1422, 0.4616], ["Si", 0.112, 0.2558, 0.8877], ["O", 0.1987, 0.5536, 0.1321], ["O", 0.6124, 0.8195, 0.5214], ["O", 0.9734, 0.667, 0.611], ["Hf", 0.9671, 0.0483, 0.7501], ["O", 0.8194, 0.5519, 0.8116], ["O", 0.9825, 0.4994, 0.2072], ["Hf", 0.4753, 0.1572, 0.6202], ["O", 0.9923, 0.7544, 0.8537], ["O", 0.6161, 0.7303, 0.2782], ["Si", 0.3232, 0.686, 0.8237], ["O", 0.6777, 0.1628, 0.2339], ["O", 0.823, 0.4781, 0.5506], ["O", 0.8438, 0.3444, 0.9068], ["O", 0.5461, 0.791, 0.7274], ["O", 0.0748, 0.1313, 0.8449], ["O", 0.6439, 0.2122, 0.8587], ["Si", 0.3044, 0.5525, 0.5966], ["O", 0.0749, 0.7025, 0.247], ["O", 0.8798, 0.1452, 0.0231], ["O", 0.3928, 0.1065, 0.9199], ["O", 0.4122, 0.5317, 0.5152], ["O", 0.4805, 0.3298, 0.5972], ["Si", 0.4047, 0.2227, 0.354], ["Si", 0.2191, 0.3062, 0.6702], ["Si", 0.7148, 0.5518, 0.5107], ["Si", 0.7635, 0.4297, 0.8339], ["O", 0.4511, 0.3226, 0.8965], ["O", 0.4463, 0.9285, 0.3034], ["Hf", 0.0904, 0.8745, 0.1854], ["Si", 0.857, 0.4437, 0.219], ["O", 0.5062, 0.922, 0.8995], ["Si", 0.0672, 0.5933, 0.1586], ["O", 0.9682, 0.0568, 0.5434], ["Si", 0.8344, 0.8839, 0.207], ["O", 0.0723, 0.9345, 0.6727], ["O", 0.6279, 0.0382, 0.4248], ["O", 0.2504, 0.4298, 0.6261], ["Hf", 0.5886, 0.8762, 0.3696], ["O", 0.1606, 0.7851, 0.0369], ["O", 0.2674, 0.2059, 0.3475], ["Si", 0.3539, 0.8974, 0.2094], ["O", 0.7326, 0.9463, 0.28], ["O", 0.3752, 0.9457, 0.081], ["O", 0.638, 0.1622, 0.6417], ["O", 0.3533, 0.7589, 0.1944], ["O", 0.9516, 0.9201, 0.2659], ["O", 0.0163, 0.6271, 0.0317], ["Si", 0.076, 0.9542, 0.5372], ["O", 0.5578, 0.0661, 0.0704], ["O", 0.1938, 0.6553, 0.8765], ["O", 0.2387, 0.2622, 0.9415], ["Si", 0.5843, 0.3137, 0.9336], ["Si", 0.5689, 0.1774, 0.1514], ["Hf", 0.8818, 0.6918, 0.7434], ["O", 0.5887, 0.2853, 0.0687], ["O", 0.6446, 0.4349, 0.9072], ["O", 0.7688, 0.8073, 0.6981], ["O", 0.3975, 0.6567, 0.9372], ["O", 0.8493, 0.3899, 0.3449], ["O", 0.8506, 0.3423, 0.1271], ["Si", 0.1797, 0.1585, 0.4413]]}, "structure_after_r2scan": {"lattice_angstrom": [[12.157, 0.065, 0.087], [0.065, 11.425, 0.063], [0.087, 0.063, 11.554]], "sites_fractional": [["O", 0.137, 0.3499, 0.7641], ["O", 0.0542, 0.1821, 0.3763], ["O", 0.0349, 0.3229, 0.9815], ["O", 0.3455, 0.8128, 0.7943], ["O", 0.9258, 0.2834, 0.525], ["O", 0.6169, 0.4618, 0.4586], ["Si", 0.4924, 0.4215, 0.4923], ["Si", 0.9061, 0.4144, 0.4696], ["Si", 0.7348, 0.663, 0.2718], ["Si", 0.458, 0.0113, 0.001], ["Si", 0.0864, 0.7092, 0.9504], ["Hf", 0.0676, 0.6588, 0.4673], ["Si", 0.7178, 0.0909, 0.3328], ["O", 0.1764, 0.0249, 0.4777], ["O", 0.1739, 0.2252, 0.5666], ["O", 0.9194, 0.9682, 0.8773], ["Si", 0.3526, 0.2353, 0.8761], ["O", 0.8301, 0.1437, 0.7364], ["O", 0.4493, 0.9996, 0.6999], ["Si", 0.4622, 0.8844, 0.7794], ["O", 0.8293, 0.7508, 0.2213], ["O", 0.325, 0.2303, 0.7327], ["Si", 0.9406, 0.1651, 0.4505], ["Hf", 0.2906, 0.6588, 0.0715], ["O", 0.0127, 0.4945, 0.4497], ["O", 0.6572, 0.6215, 0.6159], ["O", 0.3317, 0.599, 0.713], ["O", 0.7577, 0.6342, 0.4077], ["O", 0.7589, 0.5415, 0.2014], ["O", 0.0428, 0.9707, 0.0668], ["Si", 0.9066, 0.2877, 0.0084], ["Si", 0.9269, 0.0083, 0.01], ["O", 0.8334, 0.1369, 0.3768], ["Si", 0.6491, 0.7617, 0.6418], ["O", 0.8309, 0.9369, 0.0803], ["O", 0.2279, 0.9301, 0.2554], ["O", 0.2177, 0.6323, 0.5182], ["O", 0.4383, 0.3567, 0.3813], ["Si", 0.714, 0.2118, 0.7351], ["O", 0.4553, 0.1877, 0.2357], ["O", 0.0615, 0.8373, 0.4546], ["O", 0.7343, 0.3519, 0.7151], ["O", 0.4247, 0.1404, 0.4679], ["Si", 0.1164, 0.2717, 0.8827], ["O", 0.1935, 0.5415, 0.1434], ["O", 0.6151, 0.8245, 0.5218], ["O", 0.981, 0.6678, 0.6108], ["Hf", 0.9702, 0.0559, 0.745], ["O", 0.8197, 0.5532, 0.8045], ["O", 0.98, 0.4918, 0.2131], ["Hf", 0.48, 0.1566, 0.6223], ["O", 0.0002, 0.7508, 0.8576], ["O", 0.6223, 0.7386, 0.2704], ["Si", 0.3229, 0.6767, 0.8259], ["O", 0.6752, 0.1752, 0.2298], ["O", 0.8181, 0.4807, 0.5527], ["O", 0.8423, 0.3432, 0.9012], ["O", 0.5518, 0.7888, 0.7339], ["O", 0.0733, 0.15, 0.8314], ["O", 0.6369, 0.2107, 0.8569], ["Si", 0.3084, 0.5535, 0.584], ["O", 0.0721, 0.6925, 0.2626], ["O", 0.899, 0.1475, 0.0198], ["O", 0.3952, 0.1124, 0.9262], ["O", 0.4232, 0.5434, 0.5131], ["O", 0.4874, 0.3326, 0.6004], ["Si", 0.3982, 0.2241, 0.3581], ["Si", 0.2233, 0.3081, 0.6639], ["Si", 0.7087, 0.5478, 0.5091], ["Si", 0.7618, 0.4294, 0.8281], ["O", 0.4491, 0.3299, 0.8879], ["O", 0.4408, 0.9164, 0.313], ["Hf", 0.0903, 0.8712, 0.2009], ["Si", 0.8559, 0.4428, 0.2194], ["O", 0.5023, 0.9174, 0.9092], ["Si", 0.0669, 0.5844, 0.1677], ["O", 0.966, 0.0524, 0.5371], ["Si", 0.8388, 0.8907, 0.2115], ["O", 0.0688, 0.9311, 0.6703], ["O", 0.6223, 0.0509, 0.4186], ["O", 0.2646, 0.4211, 0.5967], ["Hf", 0.5883, 0.8824, 0.3683], ["O", 0.1607, 0.7793, 0.0511], ["O", 0.2645, 0.2122, 0.3502], ["Si", 0.3511, 0.89, 0.2171], ["O", 0.735, 0.9532, 0.2804], ["O", 0.3736, 0.952, 0.0918], ["O", 0.6385, 0.1542, 0.6388], ["O", 0.3513, 0.7493, 0.1926], ["O", 0.9504, 0.9273, 0.2722], ["O", 0.02, 0.6242, 0.04], ["Si", 0.0734, 0.9513, 0.5325], ["O", 0.5567, 0.065, 0.0757], ["O", 0.1979, 0.6546, 0.887], ["O", 0.2381, 0.2667, 0.9399], ["Si", 0.578, 0.3185, 0.9278], ["Si", 0.5645, 0.182, 0.1535], ["Hf", 0.8908, 0.695, 0.7443], ["O", 0.5742, 0.2926, 0.0662], ["O", 0.645, 0.4381, 0.9014], ["O", 0.7689, 0.7969, 0.6918], ["O", 0.3929, 0.6357, 0.938], ["O", 0.8445, 0.3882, 0.3479], ["O", 0.8524, 0.3423, 0.124], ["Si", 0.1729, 0.1622, 0.4395]]}, "run_times": ["r²SCAN and HSE06 on the channel's crystal in our DFT code (8 atoms): 40 s on 16 vCPUs (AMD EPYC).", "melt, quench and vibrations of the glass with PET-MAD, 6 runs (105 atoms): 878 to 936 s each on 4 vCPUs (Intel Xeon).", "r²SCAN relaxation of the glass in our DFT code, 6 runs (105 atoms): 92 to 231 s each on 16 vCPUs (AMD EPYC, Intel Xeon).", "levels of the glass in our DFT code, once with HSE06 and twice with dielectric-dependent PBE0, 6 runs (105 atoms): 227 to 608 s each on 16 vCPUs (AMD EPYC, Intel Xeon).", "melt and quench of the insulator on the channel with PET-MAD, 10 runs (239 atoms): 597 to 1,427 s each on 16 vCPUs (AMD EPYC, Intel Xeon).", "r²SCAN relaxation of the stack in our DFT code, 10 runs (239 atoms): 244 to 1,088 s each on 16 vCPUs (AMD EPYC, Intel Xeon)."]}